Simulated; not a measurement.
{"formula": "Co6Ge2C", "space_group": "P4/mmm", "property": "magnetocrystalline anisotropy and orbital moments", "method": {"name": "r²SCAN with spin–orbit coupling, in the projected form, by second variation, summed by tetrahedra, without the spins' canting", "program": "dft", "known_error": "On 20 ferromagnetic metals in our tests, given their measured structures and orders, it had the measured easy direction for 16 and the anisotropy constant within a factor of two for 10, but another order can reverse its sign. r²SCAN has no unique form for spins that can tilt. On 60 random magnets with small cells, in the DFT code but with smearing, older PAW data and coarser k-meshes, the spin–orbit part in its multicollinear form, which we trust less, differed from the projected form's by a median of 21%, and had the other sign for 6."}, "notes": ["The anisotropy is for 0 K, and includes the dipolar energy. We haven't tested the orbital moments against measurements.", "The remaining notes are on the crystal's structure and ground state.", "r²SCAN puts the magnetic metals Cr, Fe and Co too low in energy beside many of their compounds, so one that has been made can seem unstable, most of all where that element is among its competing phases.", "r²SCAN can give a metal moments that are too large, or that the real one lacks, and can choose the wrong order."], "caution": "Some of these results are doubtful; see the notes after them.", "structure": {"cell": {"a": 3.69, "c": 7.178}, "sites": [["Co", "2e", 0, 0.5, 0.5], ["Co", "2f", 0, 0.5, 0], ["Co", "2g", 0, 0, 0.259], ["Ge", "2h", 0.5, 0.5, 0.2552], ["C", "1a", 0, 0, 0]], "relaxed_in": "r²SCAN", "starting_structure": "a calculated one from the Alexandria database"}, "values": {"anisotropy_constant_MJ_per_m3": -0.14, "anisotropy_energy_meV_per_magnetic_atom": -0.015, "easy_plane_at_right_angles_to": "c", "direction_is_clear_of_the_k_point_error": true, "field_that_turns_it_out_of_the_plane_T": 0.65, "spin_magnetisation_T": 0.56, "orbital_moments_μB": {"spins along c": {"Co1": 0.07, "Co2": 0.009, "Co3": 0.07, "Ge": -0.002, "C": 0.006}, "spins along a": {"Co1": 0.068, "Co2": 0.025, "Co3": 0.041, "Ge": 0.001, "C": -0.005}}}, "ground_state": {"method": "r²SCAN", "program": "dft", "energy_above_hull_meV_per_atom": 173, "magnetic_order": "ferrimagnetic", "kind_of_order_is_decided_in_this_method": false}, "notes_on_the_results": {"notes": ["In the calculated order, spins are parallel out to 2.53 Å, and opposed in all of the Co2–Co3 pairs at 2.62 Å and in none of the Co3–Co3 pairs at 3.46 Å. An element's sites are numbered as they come in the structure. The real crystal's pattern can be another.", "Spin–orbit coupling is added to the collinear state by second variation. In r²SCAN the spin moments within atomic spheres are Co1 1.75, Co2 −0.57, Co3 1.27 μB.", "The spins lie in the plane at right angles to c. Along c they cost 0.0147 meV per magnetic atom more, so K = −0.145 MJ/m³, to within about 0.065 from the k-points and how they are summed.", "In meV per magnetic atom, the energy along a less that along c is made of +0.0021 from spin–orbit coupling in second variation with smearing, −0.0007 from removing the smearing and −0.0161 from the dipolar fields between the atoms (without a sample's shape). Half the change in each element's spin–orbit energy is Co +0.0035, Ge −0.0055, C −0.0001. That splits what two elements cause together equally between them, and would add up to the first part if second order were exact. Here the shares add up to −0.0020, which is far from it, so they are at best a rough guide to which element causes the anisotropy.", "Orbital moments are means over a site's atoms, projected on orthogonalised (Löwdin) atomic orbitals, in second variation, and positive where parallel to the atom's spin.", "As a magnet it has no easy axis, and so no magnetic hardness.", "The elements' parts nearly cancel, so second variation may be far off a self-consistent result.", "The dipolar part is summed over the spin density of the run without spin–orbit coupling. It leaves out each atom's field on itself, taking an atom to be all the points that lie nearest to it. With touching spheres as the atoms, it would be −0.0165 meV per magnetic atom, in place of −0.0161.", "In its projected form, r²SCAN sees the spin density only along the direction that is being tested, so a tilt of the spins away from that direction has no exchange field. Symmetry lets the spins cant when they lie along some of these directions. The projected form leaves out the energy of that canting, which can exceed the whole anisotropy, and reverse its sign.", "By the DFT code's own check, second variation's spin–orbit part may be off even in sign, through terms of higher order in the coupling or too coarse a k-mesh.", "The finest k-mesh has 3,456 points. The directions' energies are summed on it by tetrahedra, which have no smearing but converge more slowly with the k-mesh. The density, the spin and orbital moments and the elements' shares have a Gaussian smearing of 0.1 eV. The PAW data and the cutoff, of 561 eV, are the defaults of the DFT code.", "The remaining notes are on the crystal's structure and ground state.", "The magnetic order is undecided, since the lowest states are too close to rank with confidence."]}, "run_times": {"this_property": ["r²SCAN single point (9 atoms, 432 k-points, spin-polarised): 57 s on 4 vCPUs (Intel Xeon).", "NumPy and SciPy, dipolar sum over the spin density: 10 s on 4 vCPUs (Intel Xeon).", "r²SCAN single point with force-theorem magnetic anisotropy, continued from the converged state (9 atoms, 432 k-points, 3,456-point k-mesh for the non-self-consistent bands, spin-polarised): 7.1 min on 4 vCPUs (Intel Xeon).", "Together these used 33 vCPU-minutes."]}}